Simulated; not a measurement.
{"formula": "NaSiBO4", "space_group": "P6_3", "property": "refractive index and optical absorption", "method": {"name": "r²SCAN by independent particles, moved to HSE06's gap, without excitons, local fields, phonons or spin–orbit coupling", "program": "dft", "known_error": "In our tests on 54 crystals with direct gaps over 1.2 eV, it missed the refractive index measured below the gap by 3% on average, while Abbe numbers were about a quarter too high, and absorption near the edge was often only half the measured."}, "notes": ["The onsets share the error of HSE06's gap. In our tests on 19 crystals other than halides to which it gave over 6 eV, HSE06 missed the measured gap, mostly an edge of absorption, by 0.65 eV on average, and was usually too narrow.", "The remaining notes are on the crystal's structure and ground state.", "A real form can lie above another if it is made at high pressure or temperature. DFT can also misrank two forms, as r²SCAN puts rutile above anatase, and hcp Co above bcc.", "The gap in r²SCAN is typically 20 to 30% too narrow, by our tests."], "caution": "The crystal's structure or ground state is in some doubt; see the notes after the results.", "values": {"refractive_index_at_long_wavelengths": 1.57, "electronic_permittivity": 2.46, "refractive_index_at_589_nm": 1.58, "refractive_index_at_589_nm_by_polarisation": {"across c": 1.58, "along c": 1.57}, "birefringence_at_long_wavelengths": 0.006, "birefringence_at_589_nm": 0.006, "abbe_number": 92, "onset_of_direct_absorption_at_1_per_μm_eV": 8.57, "onset_above_band_gap_eV": 1.1, "onset_of_direct_absorption_at_10_per_μm_eV": 9.13, "direct_absorption_at_589_nm_per_μm": 0, "efficiency_of_an_ideal_solar_cell_0.5_μm_thick_by_direct_absorption_percent": 0.0}, "measured": ["Measured on NaBSiO4 (isometric): refractive index 1.572 (at 589 nm)."], "structure": {"cell": {"a": 8.031, "c": 7.693}, "sites": [["Na", "2a", 0, 0, 0], ["Na", "2b", "1/3", "2/3", 0.0326], ["Na", "2b", "1/3", "2/3", 0.464], ["Si", "6c", 0.0221, 0.339, 0.7187], ["B", "6c", 0.0184, 0.3383, 0.3387], ["O", "6c", 0.0731, 0.5295, 0.2642], ["O", "6c", 0.0933, 0.3677, 0.5184], ["O", "6c", 0.1127, 0.2521, 0.2401], ["O", "6c", 0.1903, 0.7902, 0.8401]], "relaxed_in": "r²SCAN", "starting_structure": "a calculated one from the Materials Project"}, "ground_state": {"method": "r²SCAN", "program": "dft", "energy_above_hull_meV_per_atom": 9, "magnetic_order": "none"}, "notes_on_the_results": {"notes": ["Every transition is moved up by 1.17 eV, which makes the least direct gap 7.47 eV, as in HSE06. That is also its band gap.", "The transition across r²SCAN's least direct gap, at Γ, is forbidden or nearly so: its Kane energy 2|p|²/m is under 0.01 eV. The first transition at that point whose mean Kane energy is 1 eV or more lies 1.33 eV higher.", "Direct absorption that is under 1 per μm, but can still matter in a thick piece, begins at the least direct gap of 7.47 eV.", "The polarisations' onsets lie close together: their spread, from where one reaches 1 per μm to where all do, is 0.01 eV.", "Up to 14 eV, the mean ε₂, smoothed, has a peak of 3.0 at 12.7 eV.", "The remaining notes are on the crystal's structure and ground state.", "The crystal lies 9 meV per atom above another structure of this formula, in space group P2_1/c."]}, "run_times": {"this_property": ["HSE06 single point with band energies (42 atoms, 3×3×3 k-mesh, bands at 4 k-points): 67 s on 16 vCPUs (AMD EPYC).", "r²SCAN single point with independent-particle optics, 2 runs (42 atoms, 4×4×4 k-mesh): 19 s (1 k-point for the optics, 75 empty bands) and 7.1 min (110 empty bands) on 16 vCPUs (AMD EPYC).", "Together these used 2.3 vCPU-hours."]}}